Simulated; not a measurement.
{"formula": "LiH", "space_group": "Fm-3m", "property": "the optical frequencies, with the atoms that move in each", "method": {"name": "lattice dynamics at Γ, starting from the crystal as relaxed in optB86b-vdW", "program": "VASP 6.6.1", "run_in": "optB86b-vdW", "as_run": ["VASP calculated the vibrations at Γ from displacements in optB86b-vdW, for the relaxed crystal."], "in_general": "The harmonic frequencies at the zone centre of the primitive cell are calculated in the ground state's own method and magnetic order, for a metal or an insulator. They leave out the longitudinal shift, anharmonicity and the rest of the zone, so they can't show that a crystal is stable. Against 15 or more crystals' measurements, r²SCAN's and HSE06's highest frequency was typically 2 or 3% off, more if soft. Our DFT code gives the force constants, or VASP the forces on displaced atoms, from which our own scripts take them. The scripts impose the crystal's symmetry and the acoustic sum rule, and find the modes."}, "notes": ["VASP calculated the vibrations at Γ from displacements in optB86b-vdW, for the relaxed crystal."], "values": {"lowest_optical_vibration_at_Γ_in_cm⁻¹": 588, "highest_vibration_at_Γ_without_the_longitudinal_shift_in_cm⁻¹": 588}, "structure": {"cell": {"a": 4.012}, "sites": [["Li", "4a", 0, 0, 0], ["H", "4b", 0.5, 0.5, 0.5]], "relaxed_in": "optB86b-vdW", "starting_structure": "a measured one, of the deuterated compound, from the Crystallography Open Database"}, "notes_on_the_results": {"notes": ["Optical vibrations at Γ in cm⁻¹: 588 (×3). Its kinetic energy is 87% H and 13% Li. In a polar crystal these are the transverse frequencies.", "Each element's frequency in cm⁻¹, if one of its atoms moved in every primitive cell, all in step, with the other atoms held, as a root mean square over sites and directions: Li 209 and H 549. That leaves out the forces between an atom and its own copies, the nearest 2.8 Å away, so an atom that moved alone could be far faster. The root mean square of all the frequencies at Γ, with the three acoustic ones as zero, is 416 cm⁻¹."]}, "run_times": {"this_calculation": ["VASP, optB86b-vdW forces in one displaced cell for Γ phonons, 2 runs (2 atoms, 8×8×8 k-mesh): 6 to 15 s each on 16 vCPUs (AMD EPYC)."]}}